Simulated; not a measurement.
{"formula": "Ba4Sr3Ca2", "space_group": "C2/m", "property": "electric field gradients and quadrupole couplings", "method": {"name": "r²SCAN", "program": "dft", "known_error": "In our tests on 74 crystals, none a known magnet or with a U, 83 quadrupole couplings lay typically 10% from the measured ones, but small ones can be far off, and in four salts with nearly degenerate d orbitals Fe's Mössbauer splittings were mostly 1.6 to 3 times too large."}, "notes": ["The gradients are for atoms at rest. Vzz is the tensor's principal value of largest size. A coupling is the size of eQVzz/h, for the isotope's tabulated quadrupole moment Q (Stone, IAEA, INDC(NDS)-0833, 2021). A site's number counts its element's sites in the structure's order."], "caution": "Some of these results are doubtful; see the notes after them.", "values": {"sites": {"Ba1": {"Vzz_1e21_V_per_m2": 2.45, "asymmetry": 0.86, "Vzz_axis": "along b", "isotope": "137Ba", "quadrupole_coupling_size_MHz": 14.0, "highest_NQR_line_MHz": 7.79}, "Ba2": {"Vzz_1e21_V_per_m2": -1.38, "asymmetry": 0.79, "Vzz_axis": "along a", "isotope": "137Ba", "quadrupole_coupling_size_MHz": 7.88, "highest_NQR_line_MHz": 4.33}, "Sr1": {"Vzz_1e21_V_per_m2": 2.26, "asymmetry": 0.65, "isotope": "87Sr", "quadrupole_coupling_size_MHz": 16.7, "highest_NQR_line_MHz": 2.68}, "Sr2": {"Vzz_1e21_V_per_m2": 1.97, "asymmetry": 0.91, "isotope": "87Sr", "quadrupole_coupling_size_MHz": 14.5, "highest_NQR_line_MHz": 2.25}, "Ca": {"Vzz_1e21_V_per_m2": 0.16, "asymmetry": 0.46, "isotope": "43Ca", "quadrupole_coupling_size_MHz": 0.158, "highest_NQR_line_MHz": 0.033}}}, "structure": {"cell": {"a": 19.986, "b": 6.874, "c": 7.958, "beta": 110.36}, "sites": [["Ba", "4i", 0.218, 0, 0.0943], ["Ba", "4i", 0.3328, 0, 0.6571], ["Sr", "2a", 0, 0, 0], ["Sr", "4i", 0.4439, 0, 0.2272], ["Ca", "4i", 0.1037, 0, 0.5476]], "relaxed_in": "r²SCAN", "starting_structure": "a calculated one from the Alexandria database"}, "ground_state": {"method": "r²SCAN", "program": "dft", "energy_above_hull_meV_per_atom": 27, "magnetic_order": "ferrimagnetic"}, "notes_on_the_results": {"notes": ["The run for the nuclei lost most of the crystal's weak moments, so its values aren't those of the magnetic state.", "At Sr1, Sr2 and Ca, a coarser mesh of k-points may change the gradient by up to a quarter, or by 0.04 × 10²¹ V/m² where it is small.", "Where the asymmetry is near 1, Vzz's sign and axis say little.", "The remaining notes are on the crystal's structure and ground state.", "DFT often gives a metal weak moments that the real one lacks, so this one's may not be real."]}, "run_times": {"this_property": ["r²SCAN single point with electric field gradients, 2 runs (9 atoms, spin-polarised): 6.3 min (384 k-points) and 12 min (880 k-points) on 16 vCPUs (AMD EPYC)."]}}